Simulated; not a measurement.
{"material": "KNb₀.₇₅Sb₀.₂₅O₃/LaScO₃ on GdScO₃(001)", "family": "junctions of perovskite oxides", "design": {"substrate": "GdScO3", "face": "001", "first": "KNb0.75Sb0.25O3", "second": "LaScO3"}, "junction": "KNb₀.₇₅Sb₀.₂₅O₃/LaScO₃ on GdScO₃(001)", "structure": "perovskite", "substrate": "GdScO₃", "face": "(001)", "method": {"program": "dft", "version": "0.2.0 for most permittivities and relaxations of superlattices", "settings": "PAW at 520 eV. Each layer is relaxed in r²SCAN as a strained bulk crystal. Its band edges are those of a dielectric-dependent hybrid, which is PBE0 with its share of exact exchange set once to the inverse of the layer's electronic permittivity in r²SCAN. r²SCAN adds the shifts from a finer k-mesh and from spin–orbit coupling. The potentials at the atoms of an r²SCAN superlattice line up the two layers, whose middles are held while the interfaces relax, and the barriers are the mean of its two interfaces'."}, "check_against_measurements": {"summary": "The barrier for holes was compared with five measured junctions (Schafranek et al., 2011; Treske et al., 2015; Baniecki et al., 2017; Kim et al., 2019; Hoffmann et al., 2026), which are too few for a verdict. Two of the five are photoemission values that their authors think 0.3 and 0.4 eV too small, and two more junctions were left out since laboratories disagree. Its mean error was 0.58 eV in a value, more than the measured values' mean size of 0.34 eV, and 0.43 eV in a change between two junctions, which beats predicting no change (0.73 eV) only through one of the five. Two barriers calculated as 1.1 eV were measured as 0.16 and 0.30 eV, and one calculated as −0.54 eV as 0.15 eV. HSE06, which hadn't been chosen beforehand, did better on the same five, with 0.37 eV in a value and 0.16 eV in a change. The barrier for electrons did worse than predicting no change, with a mean error of 1.2 eV on six junctions, whose values were derived from valence offsets and gaps, or from tunnelling fits that their authors call underestimates (Kim et al., 2017 and 2019; Cho et al., 2021). Alloys and the gaps are unchecked.", "properties": {"barrier for holes": {"bar": "missed, with too few cases, an error in a change of 0.43 eV, against a bar of 0.35 and 0.73 for predicting no change, and an error in a value of 0.58 eV, against a bar of 0.17", "least_change_taken_as_resolved": "0.75 eV"}}, "failed": {"barrier for electrons": "an error in a change of 0.83 eV, against a bar of 0.13 and 0.27 for predicting no change"}}, "warnings": "An alloy is one small ordered cell, the interfaces are undoped, and the atoms don't vibrate. Whether a layer could be grown, or would relax its strain, separate or take another structure, is untested. Each bulk layer keeps a centre of inversion, so a ferroelectric is calculated unpolarised. The superlattice's free planes can polarise. In five junctions with a titanate, barring their moves in the plane changed the r²SCAN line-up by up to 0.05 eV. Relaxed in the DFT code's r²SCAN, eleven alloys' lattice constants lay from 0.1% below to 0.8% above the interpolated ones, so an alloy's strains can be out by that much. Two B cations in equal amounts are in rock-salt order, whose gap may be far from a random alloy's. The layers share an AO plane at one interface and a BO₂ plane at the other, and the barriers are the mean of the two. Those planes leave no charge even where the cations' valences differ, so any electron gas is left out.", "definitions": "The barrier for electrons is the second layer's conduction edge less the first's, and that for holes is the first's valence edge less the second's. Of the four methods, the last is the result, and the only one that the check against measurements speaks of. The substrate only sets the lattice in the plane. Strain is positive under tension, against a lattice that in an alloy is interpolated linearly between calculated ones.", "barriers_from_the_first_layer_into_the_second_eV": {"r²SCAN": {"electrons": 2.909, "holes": -0.472}, "HSE06": {"electrons": 3.363, "holes": -0.488}, "dielectric-dependent hybrid": {"electrons": 3.345, "holes": -0.393}, "that hybrid with spin–orbit coupling": {"electrons": 3.354, "holes": -0.398}}, "calculated_alignment": "staggered (type II)", "layers": [{"material": "KNb₀.₇₅Sb₀.₂₅O₃", "is_an_ordered_model_of_an_alloy": true, "strains_along_the_cell_vectors_in_the_plane_percent": [-0.69, -0.69], "principal_strains_in_the_plane_percent": [-0.69, -0.69], "strain_along_the_growth_percent": 0.24, "mean_bonds_A": {"Nb–O": 1.987, "Sb–O": 1.986}, "mean_B_O_B_angles_degrees": {"in the plane": 180.0, "across the plane": 180.0}, "electronic_permittivity_r2scan": 5.03, "share_of_exact_exchange": 0.199, "orbitals_of_the_edges_r2scan": {"valence": {"O 2p": 1.0}, "conduction": {"Nb 4d": 1.0}}, "gap_eV": {"r²SCAN": 2.055, "HSE06": 2.947, "dielectric-dependent hybrid": 3.258, "that hybrid with spin–orbit coupling": 3.253}, "structure_before_relaxing_A": {"symbols": ["O", "O", "O", "O", "O", "O", "O", "O", "O", "O", "O", "O", "Nb", "Nb", "Nb", "Sb", "K", "K", "K", "K"], "cell": [[5.601, 0.0, 0.0], [0.0, 5.601, 0.0], [0.0, 0.0, 8.009276]], "positions": [[1.260225, 1.540275, -0.200236], [4.060725, 1.260225, 0.200236], [1.540275, 4.340775, -0.200236], [4.340775, 4.060725, 0.200236], [0.280044, 0.0, 2.002319], [2.520456, 2.8005, 2.002319], [1.260225, 1.540275, 4.204874], [4.060725, 1.260225, 3.804402], [1.540275, 4.340775, 4.204874], [4.340775, 4.060725, 3.804402], [-0.280044, 0.0, 6.006957], [3.080544, 2.8005, 6.006957], [0.0, 0.0, 0.0], [2.8005, 2.8005, 0.0], [0.0, 0.0, 4.004638], [2.8005, 2.8005, 4.004638], [2.8005, 0.0, 2.002319], [0.0, 2.8005, 2.002319], [2.8005, 0.0, 6.006957], [0.0, 2.8005, 6.006957]]}, "structure_after_relaxing_A": {"symbols": ["O", "O", "O", "O", "O", "O", "O", "O", "O", "O", "O", "O", "Nb", "Nb", "Nb", "Sb", "K", "K", "K", "K"], "cell": [[5.601, 0.0, 0.0], [0.0, 5.601, 0.0], [1e-05, 2.6e-05, 7.994946]], "positions": [[1.400488, 1.400586, 7.994943], [4.200451, 1.400467, 1.1e-05], [1.400558, 4.200559, 7.994935], [4.200522, 4.20044, 3e-06], [2e-05, 3e-06, 1.998587], [2.800499, 2.80049, 1.99876], [1.400585, 1.400551, 3.997478], [4.200474, 1.400603, 3.997464], [1.400536, 4.200424, 3.997482], [4.200425, 4.200475, 3.997468], [5.600989, 2.3e-05, 5.996359], [2.800511, 2.800537, 5.996186], [0.0, -0.0, 0.0], [2.8005, 2.8005, 0.0], [5e-06, 1.3e-05, 3.997473], [2.800505, 2.800513, 3.997473], [2.800512, -1.7e-05, 1.994118], [9e-06, 2.800507, 1.994111], [2.800498, 4.3e-05, 6.000828], [0.0, 2.80052, 6.000835]]}}, {"material": "LaScO₃", "is_an_ordered_model_of_an_alloy": false, "strains_along_the_cell_vectors_in_the_plane_percent": [-2.3, -2.3], "principal_strains_in_the_plane_percent": [-2.3, -2.3], "strain_along_the_growth_percent": 1.93, "mean_bonds_A": {"Sc–O": 2.084}, "mean_B_O_B_angles_degrees": {"in the plane": 148.1, "across the plane": 150.8}, "electronic_permittivity_r2scan": 4.65, "share_of_exact_exchange": 0.215, "orbitals_of_the_edges_r2scan": {"valence": {"O 2p": 0.959, "Sc 3p": 0.005, "La 5p": 0.011, "La 5d": 0.019, "La 4f": 0.006}, "conduction": {"O 2p": 0.027, "Sc 3d": 0.633, "La 5d": 0.114, "La 4f": 0.225}}, "gap_eV": {"r²SCAN": 4.492, "HSE06": 5.822, "dielectric-dependent hybrid": 6.209, "that hybrid with spin–orbit coupling": 6.209}, "structure_before_relaxing_A": {"symbols": ["O", "O", "O", "O", "O", "O", "O", "O", "O", "O", "O", "O", "Sc", "Sc", "Sc", "Sc", "La", "La", "La", "La"], "cell": [[5.601, 0.0, 0.0], [0.0, 5.601, 0.0], [0.0, 0.0, 8.221101]], "positions": [[1.260225, 1.540275, -0.205545], [4.060725, 1.260225, 0.205545], [1.540275, 4.340775, -0.205545], [4.340775, 4.060725, 0.205545], [0.280026, 0.0, 2.055275], [2.520474, 2.8005, 2.055275], [1.260225, 1.540275, 4.316096], [4.060725, 1.260225, 3.905006], [1.540275, 4.340775, 4.316096], [4.340775, 4.060725, 3.905006], [-0.280026, 0.0, 6.165826], [3.080526, 2.8005, 6.165826], [0.0, 0.0, 0.0], [2.8005, 2.8005, 0.0], [0.0, 0.0, 4.110551], [2.8005, 2.8005, 4.110551], [2.8005, 0.0, 2.055275], [0.0, 2.8005, 2.055275], [2.8005, 0.0, 6.165826], [0.0, 2.8005, 6.165826]]}, "structure_after_relaxing_A": {"symbols": ["O", "O", "O", "O", "O", "O", "O", "O", "O", "O", "O", "O", "Sc", "Sc", "Sc", "Sc", "La", "La", "La", "La"], "cell": [[5.601, 0.0, 0.0], [0.0, 5.601, 0.0], [0.0, 0.0, 8.263131]], "positions": [[1.138598, 1.664897, 7.837797], [3.939098, 1.135603, 0.425334], [1.661902, 4.465397, 7.837797], [4.462402, 3.936103, 0.425334], [0.519027, 0.13991, 2.065783], [2.281473, 2.94041, 2.065783], [1.138598, 1.664897, 4.5569], [3.939098, 1.135603, 3.706231], [1.661902, 4.465397, 4.5569], [4.462402, 3.936103, 3.706231], [5.081973, -0.13991, 6.197349], [3.319527, 2.66059, 6.197349], [0.0, -0.0, 0.0], [2.8005, 2.8005, 0.0], [0.0, -0.0, 4.131566], [2.8005, 2.8005, 4.131566], [2.861946, -0.211623, 2.065783], [-0.061446, 2.588877, 2.065783], [2.739054, 0.211623, 6.197349], [0.061446, 3.012123, 6.197349]]}}], "superlattice": {"thicknesses_A": {"KNb₀.₇₅Sb₀.₂₅O₃": 22.0, "LaScO₃": 26.9}, "atoms_held": [1, 3, 6, 8, 11, 14, 17, 20, 23, 26, 29, 31, 34, 36, 39, 42, 45, 48, 51, 53, 56, 59, 63, 66, 70, 73, 76, 79, 82, 85, 89, 92, 95, 98, 102, 105, 108, 111, 115, 118], "structure_before_relaxing_A": {"symbols": ["O", "O", "O", "O", "O", "O", "O", "O", "O", "O", "O", "O", "O", "O", "O", "O", "O", "O", "O", "O", "O", "O", "O", "O", "O", "O", "O", "O", "O", "O", "O", "O", "O", "Nb", "Nb", "Nb", "Nb", "Nb", "Nb", "Nb", "Nb", "Sb", "Sb", "Sb", "K", "K", "K", "K", "K", "K", "K", "K", "K", "K", "K", "O", "O", "O", "O", "O", "O", "O", "O", "O", "O", "O", "O", "O", "O", "O", "O", "O", "O", "O", "O", "O", "O", "O", "O", "O", "O", "O", "O", "O", "O", "O", "O", "O", "O", "O", "O", "O", "O", "O", "Sc", "Sc", "Sc", "Sc", "Sc", "Sc", "Sc", "Sc", "Sc", "Sc", "Sc", "Sc", "Sc", "La", "La", "La", "La", "La", "La", "La", "La", "La", "La", "La", "La", "La"], "cell": [[5.601, 0.0, 0.0], [0.0, 5.601, 0.0], [2.8e-05, 7.1e-05, 48.841277]], "positions": [[1.400478, 1.40056, -3e-06], [1.400488, 1.400586, 7.994943], [1.400498, 1.400612, 15.989889], [4.200461, 1.400493, 7.994957], [4.200471, 1.400519, 15.989903], [1.400576, 4.200604, 48.841266], [1.400558, 4.200559, 7.994935], [1.400568, 4.200585, 15.989881], [4.200532, 4.200466, 7.994949], [4.200542, 4.200492, 15.989895], [2e-05, 3e-06, 1.998587], [3e-05, 2.9e-05, 9.993533], [4e-05, 5.5e-05, 17.988479], [2.800499, 2.80049, 1.99876], [2.800509, 2.800516, 9.993706], [2.800519, 2.800542, 17.988652], [1.400585, 1.400551, 3.997478], [1.400595, 1.400577, 11.992424], [1.400605, 1.400603, 19.98737], [4.200474, 1.400603, 3.997464], [4.200484, 1.400629, 11.99241], [4.200494, 1.400655, 19.987356], [1.400536, 4.200424, 3.997482], [1.400546, 4.20045, 11.992428], [1.400556, 4.200476, 19.987374], [4.200425, 4.200475, 3.997468], [4.200435, 4.200501, 11.992414], [4.200445, 4.200527, 19.98736], [5.600989, 2.3e-05, 5.996359], [5.600999, 4.9e-05, 13.991305], [2.800511, 2.800537, 5.996186], [2.800521, 2.800563, 13.991132], [2.800531, 2.800589, 21.986078], [0.0, -0.0, -0.0], [1e-05, 2.6e-05, 7.994946], [2e-05, 5.2e-05, 15.989892], [2.80051, 2.800526, 7.994946], [2.80052, 2.800552, 15.989892], [5e-06, 1.3e-05, 3.997473], [1.5e-05, 3.9e-05, 11.992419], [2.5e-05, 6.5e-05, 19.987365], [2.800505, 2.800513, 3.997473], [2.800515, 2.800539, 11.992419], [2.800525, 2.800565, 19.987365], [2.800512, 5.600983, 1.994118], [2.800522, 5.601009, 9.989064], [2.800532, 3.5e-05, 17.98401], [9e-06, 2.800507, 1.994111], [1.9e-05, 2.800533, 9.989057], [2.9e-05, 2.800559, 17.984003], [2.800498, 4.3e-05, 6.000828], [2.800508, 6.9e-05, 13.995774], [5.601, 2.80052, 6.000835], [1e-05, 2.800546, 13.995781], [2e-05, 2.800572, 21.990727], [1.138626, 1.664968, 23.62655], [1.138626, 1.664968, 31.889681], [1.138626, 1.664968, 40.152812], [3.939126, 1.135674, 24.477218], [3.939126, 1.135674, 32.740349], [3.939126, 1.135674, 41.00348], [3.939098, 1.135603, 0.425334], [1.661929, 4.465468, 23.62655], [1.661929, 4.465468, 31.889681], [1.661929, 4.465468, 40.152812], [4.46243, 3.936174, 24.477218], [4.46243, 3.936174, 32.740349], [4.46243, 3.936174, 41.00348], [4.462402, 3.936103, 0.425334], [0.519055, 0.139981, 26.117667], [0.519055, 0.139981, 34.380798], [0.519055, 0.139981, 42.643929], [2.2815, 2.940481, 26.117667], [2.2815, 2.940482, 34.380798], [2.2815, 2.940482, 42.643929], [1.138626, 1.664968, 28.608784], [1.138626, 1.664968, 36.871915], [1.138626, 1.664968, 45.135046], [3.939126, 1.135674, 27.758115], [3.939126, 1.135674, 36.021246], [3.939126, 1.135674, 44.284377], [1.661929, 4.465468, 28.608784], [1.661929, 4.465468, 36.871915], [1.661929, 4.465468, 45.135046], [4.46243, 3.936174, 27.758115], [4.46243, 3.936174, 36.021246], [4.46243, 3.936175, 44.284377], [5.082, 5.461162, 21.986102], [5.082, 5.461161, 30.249233], [5.082, 5.461162, 38.512364], [5.082, 5.461161, 46.775495], [3.319554, 2.660662, 30.249233], [3.319554, 2.660662, 38.512364], [3.319554, 2.660662, 46.775495], [2.8e-05, 7.1e-05, 24.051884], [2.8e-05, 7.1e-05, 32.315015], [2.8e-05, 7.1e-05, 40.578146], [2.800528, 2.800572, 24.051884], [2.800528, 2.800572, 32.315015], [2.800528, 2.800572, 40.578146], [2.8005, 2.8005, -0.0], [2.8e-05, 7.1e-05, 28.18345], [2.8e-05, 7.1e-05, 36.446581], [2.8e-05, 7.1e-05, 44.709712], [2.800528, 2.800572, 28.18345], [2.800528, 2.800572, 36.446581], [2.800528, 2.800572, 44.709712], [2.861974, 5.389448, 26.117667], [2.861974, 5.389448, 34.380798], [2.861974, 5.389448, 42.643929], [5.539582, 2.588948, 26.117667], [5.539582, 2.588948, 34.380798], [5.539582, 2.588948, 42.643929], [2.739081, 0.211694, 21.986102], [2.739081, 0.211694, 30.249233], [2.739081, 0.211694, 38.512364], [2.739081, 0.211694, 46.775495], [0.061474, 3.012194, 30.249233], [0.061474, 3.012194, 38.512364], [0.061474, 3.012194, 46.775495]]}, "structure_after_relaxing_A": {"symbols": ["O", "O", "O", "O", "O", "O", "O", "O", "O", "O", "O", "O", "O", "O", "O", "O", "O", "O", "O", "O", "O", "O", "O", "O", "O", "O", "O", "O", "O", "O", "O", "O", "O", "Nb", "Nb", "Nb", "Nb", "Nb", "Nb", "Nb", "Nb", "Sb", "Sb", "Sb", "K", "K", "K", "K", "K", "K", "K", "K", "K", "K", "K", "O", "O", "O", "O", "O", "O", "O", "O", "O", "O", "O", "O", "O", "O", "O", "O", "O", "O", "O", "O", "O", "O", "O", "O", "O", "O", "O", "O", "O", "O", "O", "O", "O", "O", "O", "O", "O", "O", "O", "Sc", "Sc", "Sc", "Sc", "Sc", "Sc", "Sc", "Sc", "Sc", "Sc", "Sc", "Sc", "Sc", "La", "La", "La", "La", "La", "La", "La", "La", "La", "La", "La", "La", "La"], "cell": [[5.601, 0.0, 0.0], [0.0, 5.601, 0.0], [2.8e-05, 7.1e-05, 48.841277]], "positions": [[1.241716, 1.482088, 48.392502], [1.400488, 1.400586, 7.994943], [1.398349, 1.406337, 15.969673], [4.200461, 1.400493, 7.994957], [4.194207, 1.407698, 16.009823], [1.486379, 4.376664, 48.380995], [1.400558, 4.200559, 7.994935], [1.397902, 4.200871, 15.96624], [4.200532, 4.200466, 7.994949], [4.193523, 4.200883, 16.007254], [0.124539, 0.009179, 1.958942], [3e-05, 2.9e-05, 9.993533], [0.05754, 0.001158, 17.971784], [2.705993, 2.807615, 2.054314], [2.800509, 2.800516, 9.993706], [2.716384, 2.811725, 17.997786], [1.394878, 1.38907, 4.054064], [1.400595, 1.400577, 11.992424], [1.430286, 1.385602, 20.122931], [4.21123, 1.39159, 3.984031], [4.200484, 1.400629, 11.99241], [4.184359, 1.390864, 19.879836], [1.389741, 4.207539, 4.054949], [1.400546, 4.20045, 11.992428], [1.457166, 4.27102, 20.131739], [4.210323, 4.21107, 3.984449], [4.200435, 4.200501, 11.992414], [4.201304, 4.215424, 19.886027], [5.586642, 0.000971, 6.006854], [5.600999, 4.9e-05, 13.991305], [2.818156, 2.800414, 5.997407], [2.800521, 2.800563, 13.991132], [2.991879, 2.741967, 21.90893], [-0.048249, 0.018062, 0.027111], [1e-05, 2.6e-05, 7.994946], [-0.000149, 0.003982, 15.998161], [2.80051, 2.800526, 7.994946], [2.790448, 2.80547, 15.974386], [0.015562, 5e-06, 4.033621], [1.5e-05, 3.9e-05, 11.992419], [-0.041258, 0.014556, 20.009845], [2.79826, 2.800443, 3.987768], [2.800515, 2.800539, 11.992419], [2.805424, 2.826059, 19.972982], [2.814629, 5.593044, 2.006651], [2.800522, 5.601009, 9.989064], [2.789138, 0.009735, 17.96044], [-0.021654, 2.791879, 2.00898], [1.9e-05, 2.800533, 9.989057], [-0.004994, 2.806939, 17.969693], [2.806631, 0.000346, 6.004129], [2.800508, 6.9e-05, 13.995774], [5.598573, 2.800762, 6.004201], [1e-05, 2.800546, 13.995781], [0.028976, 2.865708, 22.075369], [1.2644, 1.546478, 23.838595], [1.138626, 1.664968, 31.889681], [1.136936, 1.66546, 40.152601], [3.966221, 1.097669, 24.299706], [3.939126, 1.135674, 32.740349], [3.936941, 1.135761, 41.001244], [4.100116, 1.225802, -0.013267], [1.785454, 4.522567, 23.775155], [1.661929, 4.465468, 31.889681], [1.660934, 4.466458, 40.150406], [4.461492, 3.941216, 24.529962], [4.46243, 3.936174, 32.740349], [4.461431, 3.936527, 41.002572], [4.408662, 4.080141, -0.016926], [0.492569, 0.101275, 26.148396], [0.519055, 0.139981, 34.380798], [0.506714, 0.137206, 42.627555], [2.319968, 2.931652, 26.135138], [2.2815, 2.940482, 34.380798], [2.287178, 2.94093, 42.626357], [1.148736, 1.661175, 28.606411], [1.138626, 1.664968, 36.871915], [1.094363, 1.699039, 45.069978], [3.946272, 1.127155, 27.749619], [3.939126, 1.135674, 36.021246], [3.90688, 1.100845, 44.314395], [1.675899, 4.46198, 28.612606], [1.661929, 4.465468, 36.871915], [1.700886, 4.506287, 45.06666], [4.488976, 3.914019, 27.780111], [4.46243, 3.936174, 36.021246], [4.493074, 3.900228, 44.328729], [5.332409, 5.590966, 21.919709], [5.084246, 5.460639, 30.255668], [5.082, 5.461162, 38.512364], [5.184587, 5.519502, 46.74049], [3.326172, 2.65457, 30.255585], [3.319554, 2.660662, 38.512364], [3.219851, 2.69192, 46.72752], [0.061745, -0.048832, 24.107507], [2.8e-05, 7.1e-05, 32.315015], [-0.004728, 0.000142, 40.567706], [2.792567, 2.791856, 24.09008], [2.800528, 2.800572, 32.315015], [2.80176, 2.800744, 40.569329], [2.79658, 2.834297, 0.007672], [0.002887, -0.008211, 28.195044], [2.8e-05, 7.1e-05, 36.446581], [0.015955, -0.006455, 44.678949], [2.821182, 2.799691, 28.193808], [2.800528, 2.800572, 36.446581], [2.777176, 2.796387, 44.68898], [2.872701, 5.398643, 26.093621], [2.861974, 5.389448, 34.380798], [2.853902, 5.385934, 42.636391], [5.577041, 2.581195, 26.119418], [5.539582, 2.588948, 34.380798], [5.541475, 2.585466, 42.639318], [2.774045, 0.177148, 22.1891], [2.74078, 0.210477, 30.25025], [2.739081, 0.211694, 38.512364], [2.773344, 0.179447, 46.741957], [0.068077, 3.010669, 30.244232], [0.061474, 3.012194, 38.512364], [-0.010914, 2.959975, 46.749682]]}}, "run_times": ["r²SCAN relaxation of a strained layer in the DFT code, 4 runs (20 atoms): 26 to 58 s each on 16 vCPUs (AMD EPYC, Intel Xeon).", "r²SCAN bands and permittivity of a strained layer in the DFT code, 2 runs (20 atoms): 58 to 86 s each on 16 vCPUs (AMD EPYC, Intel Xeon).", "r²SCAN, HSE06, dielectric-dependent hybrid and spin–orbit levels of a strained layer in the DFT code, 2 runs (20 atoms): 131 to 162 s each on 16 vCPUs (AMD EPYC, Intel Xeon).", "r²SCAN relaxation of the superlattice (120 atoms): 384 s on 16 vCPUs (Intel Xeon)."]}